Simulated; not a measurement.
{"formula": "GaN", "space_group": "F-43m", "property": "core-level shift in X-ray photoemission", "of": {"line": "Ga 2p", "reference": "gallium, in space group 64"}, "method": {"name": "r²SCAN without spin–orbit coupling, with a core electron taken out of one atom in a supercell of 54 atoms, and the valence electrons relaxed (ΔSCF). Our own script subtracts the reference crystal's result", "program": "VASP 6.6.1, with our DFT code and pydefect 0.10.1 for a charged supercell's images", "known_error": "In our tests on 31 lines of mostly covalent crystals with a gap and no oxygen or halogen, it missed the measured shifts by 0.3 eV on average, usually too high, and by about 0.9 in diamond, AlN and ZnS, while in ionic oxides most shifts were about 1 eV too high."}, "notes": ["The hole leaves the supercell charged. The screening part includes a correction of +0.44 eV for its periodic images, with the electrons' permittivity of 5.5 that our DFT code gives in r²SCAN.", "Counted from the valence band's top, as the known error's measurements of such crystals are too, a shift tells as much of that top as of the atom's charge. Counted from the Fermi level, as most spectra are, the line would lie higher by up to that top's real distance from the conduction band. The top is r²SCAN's, whose error differs between kinds of state, so a small shift between two crystals with unlike tops may be the functional's.", "A positive shift is a higher binding energy than the reference's. The initial-state part is from the level's depth in the ground state, and the screening part is positive where the hole is screened less well than in the reference. Satellites, vibrations and surfaces are left out.", "The level's depth is from the crystal's own cell, and the screening part from two runs of the supercell with the same settings, with the hole and without. There the hole's atom is a species of its own, and the others may have softer PAW files.", "The reference was calculated at its measured structure.", "The remaining notes are on the crystal's structure and ground state.", "The gap in r²SCAN is typically 20 to 30% too narrow, by our tests."], "values": {"binding_energy_from_the_valence_band_top_eV": 1115.63, "binding_energy_shift_eV": -0.77, "initial_state_part_eV": -2.25, "screening_part_eV": 1.48, "counted_from": "the valence band's top", "reference_counted_from": "the Fermi level"}, "structure": {"cell": {"a": 4.498}, "sites": [["Ga", "4a", 0, 0, 0], ["N", "4c", 0.25, 0.25, 0.25]], "relaxed_in": "r²SCAN", "starting_structure": "a calculated one from the Open Quantum Materials Database"}, "ground_state": {"method": "r²SCAN", "program": "our DFT code", "energy_above_hull_meV_per_atom": 7, "magnetic_order": "none"}, "notes_on_the_results": {"notes": ["The remaining notes are on the crystal's structure and ground state.", "The crystal lies 7 meV per atom above another structure of this formula, one from the Materials Project in space group P6_3mc."]}, "run_times": {"this_property": ["Our DFT code, r²SCAN DFPT permittivity and Born charges with their ground state (2 atoms, 9×9×9 k-mesh, further k-points of its own for the field's response): 9 s on 4 vCPUs (AMD EPYC).", "pydefect, image-charge correction: 1 s on 4 vCPUs (AMD EPYC).", "Its runs, timed or not, include those on its reference."]}}